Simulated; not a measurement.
{"formula": "Rb6OTe2", "space_group": "P-3m1", "property": "lattice thermal conductivity", "of": {"temperature_K": 600}, "method": {"name": "the phonons' Boltzmann equation with three-phonon, four-phonon and isotope scattering, and wave-like tunnelling between branches, on forces from r²SCAN+rVV10", "program": "The DFT code, phono3py 4.13 and FourPhonon 1.3, with our own scripts for the force constants", "known_error": "In our tests near 300 K, some in PBEsol, crystals that were too anharmonic for this method or had imaginary modes came out at 0.3 to 4 times the measured value."}, "notes": ["The crystal is taken as perfectly ordered, and any mixing of its elements on one kind of site, as in a solid solution, would usually lower the conductivity, and greatly if their masses differ widely.", "Wavevectors q are in the reciprocal axes of the conventional cell.", "The values leave out spin–orbit coupling.", "The remaining notes are on the crystal's structure and ground state.", "The gap in r²SCAN+rVV10 is typically 20 to 30% too narrow, by our tests."], "caution": "Some of these results are doubtful; see the notes after them.", "structure": {"cell": {"a": 7.793, "c": 6.181}, "sites": [["Rb", "6i", 0.1718, 0.8282, 0.2268], ["O", "1a", 0, 0, 0], ["Te", "2d", "1/3", "2/3", 0.7383]], "relaxed_in": "r²SCAN+rVV10", "starting_structure": "a calculated one from the Alexandria database"}, "values": {"conductivity_W_per_m_K": null}, "ground_state": {"method": "r²SCAN+rVV10", "program": "dft", "energy_above_hull_meV_per_atom": 0, "magnetic_order": "none"}, "notes_on_the_results": {"notes": ["The conductivity isn't settled, since in displacements as large as thermal motion's at 600 K the cubic forces are 35.6% of the harmonic ones, and we trust force constants of the lattice at rest only up to 30%. The fitted force constants give no imaginary phonon.", "Its phonons' widths are on average 11.3% of their frequencies, where we trust this perturbation theory only up to 8%. Without four-phonon scattering, whose calculated rates are unsure once they are so high, the mean width would be 6.5%. The solution itself came to 0.35 W/(m K), as a mean over directions. That and the figures below may be far off, and count as no values. In our tests, crystals that were too anharmonic mostly came out at 0.4 to 0.9 times their measured conductivities, but CuI at 4 times. The force constants were fitted to the forces in 100 randomly displaced supercells, with Born charges found by perturbation theory with r²SCAN.", "By direction, the solution came to 0.36 W/(m K) in the plane of a and b, and 0.32 along c.", "The heat capacity is 1.14 MJ/(m³ K). In displacements as large as classical thermal motion's, the cubic forces are 36% of the harmonic ones. The strongest bonds set that figure, which says little of a loosely held atom. Over all the modes, most of which carry little heat, the phonons' widths are on average 11.3% of their frequencies, and would be 6.5% without four-phonon scattering. Four-phonon collisions make 26% of the scattering of those that carry the heat.", "Half of the heat is carried by phonons below 28 cm⁻¹, and nine tenths below 75, in a spectrum that reaches 305 and whose widest gap runs from 129 to 212. Half is carried by free paths of over 4.1 nm, in modes that hold 1.4% of the heat capacity. Half is carried by phonons that are faster than 1.5 km/s, and half by those that live longer than 2.5 ps. These medians follow whichever modes still carry the heat, so more scattering can raise them.", "By frequency, in steps of 10 cm⁻¹ from zero, the shares of the heat are 10, 26, 18, 15, 9, 5, 6, 3, 3 and 2%, with 4% above 100. By branch, counted from the lowest at each wavevector, the first 6 carry 25, 23, 18, 8, 2 and 2%, and the other 21 together 21%.", "These are the 8 modes with the largest shares of the heat on this mesh of 1,053 wavevectors, each with its number of equivalent wavevectors, its frequency, speed and lifetime, and their joint share: branch 1 at q = (1/9, 0, 0), ×6, 9 cm⁻¹, 1.6 km/s, 27 ps, 4.1%; branch 3 at q = (1/9, 0, 0), ×6, 16 cm⁻¹, 2.8 km/s, 7.2 ps, 3.5%; branch 3 at q = (1/9, 0, 1/13), ×6, 19 cm⁻¹, 2.7 km/s, 7.6 ps, 2.8%; branch 3 at q = (0, 0, 1/13), ×2, 11 cm⁻¹, 2.7 km/s, 22 ps, 2.4%; branch 3 at q = (0, 1/9, 1/13), ×6, 19 cm⁻¹, 2.7 km/s, 6.4 ps, 2.2%; branch 2 at q = (1/9, 0, 0), ×6, 9 cm⁻¹, 1.7 km/s, 12 ps, 2.2%; branch 2 at q = (0, 0, 1/13), ×2, 7 cm⁻¹, 1.6 km/s, 52 ps, 2.0%; branch 1 at q = (0, 0, 1/13), ×2, 7 cm⁻¹, 1.6 km/s, 52 ps, 2.0%. The modes nearest Γ also stand for the longer waves that the mesh misses, so their shares, and those of the lowest frequencies, depend on the mesh. The four-phonon rates are sampled at random, so the lifetime and share of a mode that is scattered mostly that way can be far off.", "It would be 32% higher without four-phonon scattering, the same with one isotope of each element, and the same by relaxation times, which treat every collision as resisting the flow. Tunnelling between modes gives 35% of it, or 0.12 W/(m K), which is left out of the shares of the heat above. Our own correction for the longest sound waves, which phono3py's mesh samples poorly, gives 7% of the conductivity. In grains of 100 nm, whose walls scatter every phonon, it is 0.33 W/(m K), or 94% as much. That includes 0.12 W/(m K) of tunnelling, which was calculated again with the walls' scattering added to the modes' widths. Of the heat in those grains, tunnelling aside, half is carried below 30 cm⁻¹ and nine tenths below 79, and the lowest three branches carry 63%. With tunnelling, the conductivity within such a grain is 0.34 W/(m K) along a, 0.34 along b and 0.29 along c. Tunnelling isn't calculated again for the mean values without four-phonon scattering and with one isotope of each element, but is held at 0.12 W/(m K).", "By the fitted force constants, the lowest optical mode at Γ is 31 cm⁻¹, moving the atoms mostly perpendicular to c, with 100% of its kinetic energy on Rb; and the lowest mode of the waves that double the cell, at A, is 31 cm⁻¹, moving the atoms mostly perpendicular to c, with 74% of its kinetic energy on Rb and 24% on Te. Under 40 cm⁻¹ the fit can be off by tens of cm⁻¹, and can hide a weak instability. A mode can be low because its atoms are heavy, so these shares needn't show which atom is held most loosely.", "At 600 K its phonons are strongly damped. Heat then also shifts their frequencies, which is left out, and can change the value by a third or more.", "A separate calculation of its harmonic spectrum, by frozen waves, found no imaginary mode at its own wavevectors."]}, "run_times": {"this_property": ["Drawing of randomly displaced supercells: 1 s on 4 vCPUs (AMD EPYC).", "r²SCAN+rVV10 single point, 104 runs: from 6 s (27 atoms, 2×2×2 k-mesh) to 35 s (45 atoms, 9 k-points) on 16 vCPUs, summing to 27 min.", "r²SCAN DFPT permittivity and Born charges with their ground state (9 atoms, 60 k-points, further k-points of its own for the field's response): 14 s on 16 vCPUs (AMD EPYC).", "phono3py and FourPhonon, phonon Boltzmann transport with three-phonon scattering and randomly sampled four-phonon processes, after a fit of force constants to given forces (9 atoms, 1,053 three-phonon q-points): 3.6 min on 16 vCPUs (AMD EPYC).", "Together these used 8.2 vCPU-hours."]}}